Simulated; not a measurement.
{"formula": "HfTaMn2", "space_group": "P4/mmm", "property": "surface energy and work function", "of": {"face": "(1 0 1)", "terminations": ["Mn, with Hf at 0.66 Å beneath it as cut", "Ta, with Mn at 0.72 Å beneath it as cut"]}, "method": {"name": "r²SCAN on a slab", "program": "dft"}, "notes": ["The cut breaks 18.7 Hf–Mn (2.72 Å), 18.7 Ta–Mn (2.64 Å), 9.3 Mn–Mn (3.09 Å), 4.7 Hf–Hf (3.09 Å), 4.7 Hf–Ta (3.11 Å) and 4.7 Ta–Ta (3.09 Å) bonds per nm², for the two new faces together.", "The slab's two sides differ, so its energy and stress are their means, and any pair of numbers is in the order of the terminations.", "The slab is bare and stoichiometric. A learned potential (PET-OMat) chose its cut and starting positions, from which r²SCAN relaxed it, with its middle held.", "The values leave out spin–orbit coupling.", "The remaining notes are on the crystal's structure and ground state.", "r²SCAN can give a metal moments that are too large, or that the real one lacks, and can choose the wrong order."], "caution": "Some of these results are doubtful; see the notes after them.", "values": {"mean_surface_energy_J_per_m2": null, "work_function_eV": null}, "structure": {"cell": {"a": 3.089, "c": 6.212}, "sites": [["Hf", "1a", 0, 0, 0], ["Ta", "1b", 0, 0, 0.5], ["Mn", "2h", 0.5, 0.5, 0.262]], "relaxed_in": "r²SCAN", "starting_structure": "a calculated one from the Alexandria database", "slab": {"atoms": 16, "thickness_A": 11.1, "surface_cell": {"a": 3.09, "b": 6.94, "gamma": 90.0}}}, "ground_state": {"method": "r²SCAN", "program": "dft", "energy_above_hull_meV_per_atom": 100, "magnetic_order": "ferromagnetic"}, "notes_on_the_results": {"notes": ["The slab, or the cell that it's set against, may not have kept the crystal's state of spins and orbitals. So its figures are unreliable, and none is given as a value."], "on_the_method": {"known_error": "None applies, since it gives no value."}}, "run_times": {"this_property": ["The learned potential PET-OMat, first guess at the structure, which DFT may not use (4 atoms): 5 s on 4 vCPUs (AMD EPYC).", "The learned potential PET-OMat, screening and relaxations of candidate slabs, 3 runs (at most 96 atoms): from 22 s (1 face) to 71 s (14 faces) on 16 vCPUs (Intel Xeon), summing to 2.1 min.", "r²SCAN relaxation in a fixed cell, 5 runs (spin-polarised, cell with vacuum): from 40 s (8 atoms, 144 k-points, 5 steps) to 4.9 min (32 atoms, 36 k-points, 8 steps) on 16 vCPUs (Intel Xeon), summing to 14 min.", "r²SCAN single point, 4 runs (spin-polarised): from 61 s (4 atoms, 3,564 k-points) to 3.1 min (4 atoms, 3,456 k-points) on 4 vCPUs (Intel Xeon), summing to 7.6 min.", "r²SCAN single point, 6 runs (spin-polarised): from 41 s (8 atoms, 1,728 k-points) to 4.8 min (32 atoms, 72 k-points, cell with vacuum) on 16 vCPUs, summing to 12 min.", "Together these used 7.9 vCPU-hours.", "These runs were for 5 cuts of its faces together."]}}